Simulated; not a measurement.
{"formula": "SbBrO2F6", "space_group": "P2/c", "property": "relaxed structure and formation energy", "method": {"name": "r²SCAN+rVV10", "program": "dft", "known_error": "On crystals of molecules or chains in our tests, it missed measured formation enthalpies by 0.07 eV per atom and volumes by 3% on average; but in 131 F-rich crystals, r²SCAN+rVV10, mostly without a U, made every volume smaller than the measured one, by 6% on average. Its competing phases and elements may have used any of our builds. Put on one zero, their energies agreed within 0.13 meV per atom in nine of ten, but about one magnetic run in fifty ended in another state."}, "notes": ["The values with spin–orbit coupling rest on a further run, with no atom moved. All the others leave it out.", "The hull is built from a list of measured and predicted phases of these elements, in the same method. Most of those were relaxed by a learned potential and then loosely by DFT, which in a few left the potential's cell as it was.", "The cohesive energy is relative to free atoms, and not to free molecules.", "A label such as F1 counts that element's sites, in the structure's order.", "Our list of phases has no other structure of this formula, so none was compared.", "In a crystal of molecules, the gap in r²SCAN+rVV10 was typically 35 to 45% narrower than by G₀W₀ in our tests."], "structure": {"cell": {"a": 7.094, "b": 5.742, "c": 9.725, "beta": 132.84}, "sites": [["Sb", "2e", 0, 0.0198, 0.25], ["Br", "2f", 0.5, 0.6391, 0.25], ["O", "4g", 0.3569, 0.4833, 0.0673], ["F", "4g", 0.1451, 0.2426, 0.2044], ["F", "4g", 0.1395, 0.2265, 0.7083], ["F", "4g", 0.301, 0.0129, 0.5086]], "relaxed_in": "r²SCAN+rVV10", "before_relaxation": {"source": "a measured one from the Crystallography Open Database", "space_group": "P2/c", "cell": {"a": 7.251, "b": 5.779, "c": 10.045, "beta": 133.23}, "sites": [["Sb", "2e", 0, 0.0411, 0.25], ["Br", "2f", 0.5, 0.618, 0.25], ["O", "4g", 0.3589, 0.4634, 0.0716], ["F", "4g", 0.1443, 0.2674, 0.2121], ["F", "4g", 0.146, 0.1942, 0.7167], ["F", "4g", 0.2891, 0.0402, 0.5027]]}}, "values": {"formation_energy_eV_per_atom": -1.582, "energy_above_hull_meV_per_atom": 53, "cohesive_energy_eV_per_atom": 3.11, "band_gap_eV": 2.51, "gap_is_direct": false, "least_direct_gap_eV": 2.53, "density_g_per_cm3": 3.97, "volume_Å3_per_atom": 14.53, "magnetic_order": "none", "formation_energy_with_spin_orbit_eV_per_atom": -1.576, "band_gap_with_spin_orbit_eV": 2.51, "least_direct_gap_with_spin_orbit_eV": 2.53, "dimensions_of_bonding": 0, "is_polar": false, "nearest_neighbours_Å": {"Br–O": 1.59, "Sb–F": 1.87}, "neighbours": {"Sb": "6 F (2 at 1.87, 2 at 1.89 and 2 at 1.92 Å) [SbF₆ octahedron, angles 85 to 94°]", "Br": "2 O at 1.59 Å (112° apart)", "O": "1 Br at 1.59 Å", "F1": "1 Sb at 1.87 Å", "F2": "1 Sb at 1.92 Å", "F3": "1 Sb at 1.89 Å"}, "lowest_mixture_of_other_formulas": [{"formula": "SbBr2F6", "space_group": "P-1", "share_of_atoms": 0.36, "formation_energy_eV_per_atom": -1.831, "structure_is_by_analogy": true}, {"formula": "SbF5", "space_group": "I4/m", "share_of_atoms": 0.24, "formation_energy_eV_per_atom": -2.438, "structure_is_by_analogy": true}, {"formula": "O2", "space_group": "C2/m", "share_of_atoms": 0.2, "formation_energy_eV_per_atom": -0.068, "structure_is_from": "the Materials Project"}, {"formula": "SbBrF8", "space_group": "Pcca", "share_of_atoms": 0.2, "formation_energy_eV_per_atom": -1.885, "structure_is_from": "the Materials Project"}], "energy_above_that_mixture_meV_per_atom": 53}, "measured": ["Measured at 100 K: a = 7.251 Å, b = 5.779 Å, c = 10.045 Å and β = 133.23° (Lehmann et al., Inorganic Chemistry, 2008; COD 4305989). The relaxed volume is 5.3% smaller. In the measured cell, the relaxed fractional coordinates put every atom within 0.20 Å of its measured place.", "Measured: volume 15.33 Å³/atom (100 K, diffraction)."], "notes_on_the_results": {"notes": ["DFT reaches this structure both by itself and after a learned potential has taken the relaxation's first steps. No distortion of lower symmetry was looked for, except any that an order of spins or orbitals brings, so the crystal may be unstable against one.", "Its volume ends 5% smaller than in the measured structure from which it began. The calculation leaves out thermal and zero-point expansion.", "The strongest bonds, judged by their lengths, form separate SbF₆ and BrO₂ groups, and the shortest contact between those is Br–F at 2.43 Å.", "The formation energy is relative to rhombohedral Sb, solid Br₂, O₂ molecules and F₂ molecules.", "No moments survive from a start with parallel spins.", "The band gap is indirect, from the zone-boundary point k = (0.5, 0.5, 0) to the zone-boundary point k = (0.5, 0, 0). The least direct gap lies at the zone-boundary point k = (0.5, 0.5, 0). Here k is in the reciprocal axes of the conventional cell."]}, "run_times": {"relaxation_and_ground_state": ["r²SCAN+rVV10 single point, 2 runs (20 atoms, 36 k-points, spin-polarised): 7 to 8 s each on 16 vCPUs (AMD EPYC).", "r²SCAN+rVV10 single point (20 atoms, 24 k-points): 9 s on 4 vCPUs (AMD EPYC).", "r²SCAN+rVV10 relaxation, 4 runs (20 atoms): from 9 s (24 k-points, 6 steps) to 14 s (128 k-points, 2 steps) on 16 vCPUs (AMD EPYC), summing to 47 s.", "r²SCAN+rVV10 single point with band energies, 2 runs (20 atoms, 36 k-points): 9 s (bands at 32 k-points) and 13 s (bands at 92 k-points) on 16 vCPUs (AMD EPYC).", "r²SCAN+rVV10 single point with band energies (20 atoms, 36 k-points, bands at 10 k-points): 17 s on 4 vCPUs (AMD EPYC).", "r²SCAN+rVV10+SOC single point with band energies (20 atoms, 24 k-points, bands at 14 k-points): 15 s on 16 vCPUs (AMD EPYC).", "Together these used 28 vCPU-minutes."]}}